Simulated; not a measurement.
{"formula": "SiO2", "space_group": "P3_221", "property": "pair of antisites", "of": {"defect": "O and Si on each other's sites", "charge": 0}, "method": {"name": "r²SCAN supercell, relaxed in a fixed cell", "program": "dft", "known_error": "It wasn't checked against measurement; in seven tests a larger cell changed it by up to 0.34 eV, and may change it by more where the two atoms aren't neighbours or leave their sites."}, "notes": ["Only the neutral defect was calculated, though in a crystal with a gap a charged one may cost less.", "The remaining notes are on the crystal's structure and ground state.", "The gap in r²SCAN is typically 20 to 30% too narrow, by our tests."], "structure": {"cell": {"a": 4.922, "c": 5.417}, "sites": [["Si", "3a", 0.4692, 0, "2/3"], ["O", "6c", 0.1446, 0.7313, 0.5485]], "relaxed_in": "r²SCAN", "starting_structure": "a measured one from the Crystallography Open Database"}, "values": {"energy_to_exchange_two_nearby_atoms_eV": null}, "ground_state": {"method": "r²SCAN", "program": "dft", "energy_above_hull_meV_per_atom": 0, "magnetic_order": "none"}, "notes_on_the_results": {"notes": ["Its energy isn't settled. It moves atoms over 5.0 Å away by up to 0.5 Å, so the whole supercell is changing its structure. In a supercell of 81 atoms that repeats every 10.1 Å, the calculation gave 18.24 eV for the exchange of O–Si (3.91 Å). A lone swap's energy in this crystal may be very different, so nothing here counts as a value. A learned potential (PET-OMat) gave DFT its first guess."]}, "run_times": {"this_property": ["The learned potential PET-OMat, relaxations of a supercell with an antisite pair, 2 runs (81 atoms): 1.7 min (1 defect position) and 5.4 min (4 defect positions) on 16 vCPUs (AMD EPYC).", "r²SCAN relaxation in a fixed cell, 4 runs (81 atoms, 2×2×2 k-mesh): from 5.3 min (19 steps) to 9.9 min (23 steps) on 16 vCPUs, summing to 30 min.", "r²SCAN single point, 7 runs (81 atoms): from 60 s to 2.9 min (both of those: 2×2×2 k-mesh, spin-polarised) on 16 vCPUs, summing to 14 min.", "r²SCAN single point, 2 runs (9 atoms): 2 s (72 k-points) and 3 s (243 k-points) on 4 vCPUs (AMD EPYC).", "Together these used 14 vCPU-hours.", "Its runs, timed or not, include those on the perfect crystal."]}}